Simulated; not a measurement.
{"formula": "Cs2HgSnCl6", "space_group": "Fm-3m", "property": "spin–orbit splittings at the band edges", "method": {"name": "r²SCAN with spin–orbit coupling", "program": "dft", "known_error": "In our tests on 11 semiconductors with no atom heavier than tellurium, r²SCAN's split-off energies were typically 5% under the measured ones (in Carrier and Wei, arXiv:cond-mat/0403409), while its gaps are usually too narrow, and its spin splittings have had only one test against measurement (Sakano et al., arXiv:1205.3005)."}, "notes": ["The bands, and so the gap, were made self-consistent with spin–orbit coupling, with no atom moved.", "The crystal has an inversion, which with time reversal keeps every level twofold, so no band's spins are split."], "caution": "The crystal's structure or ground state is in some doubt; see the notes after the results.", "values": {"r²SCAN_gap_without_the_coupling_eV": 0.7, "r²SCAN_gap_with_the_coupling_eV": 0.68, "valence_top_at": "X", "conduction_bottom_at": "L", "valence_spin_splitting_meV": 0, "valence_spin_splitting_coefficient_α_eV_Å": 0, "conduction_spin_splitting_meV": 0, "conduction_spin_splitting_coefficient_α_eV_Å": 0}, "structure": {"cell": {"a": 10.781}, "sites": [["Cs", "8c", 0.25, 0.25, 0.25], ["Hg", "4a", 0, 0, 0], ["Sn", "4b", 0.5, 0.5, 0.5], ["Cl", "24e", 0.2466, 0, 0]], "relaxed_in": "r²SCAN+rVV10", "starting_structure": "a calculated one from the Alexandria database"}, "ground_state": {"method": "r²SCAN+rVV10", "program": "dft", "energy_above_hull_meV_per_atom": 88, "magnetic_order": "none"}, "notes_on_the_results": {"notes": ["Without the coupling, neither edge is a threefold level that lies clear of the other bands, so no split-off energy is given.", "The remaining notes are on the crystal's structure and ground state.", "At its size, the gap in r²SCAN+rVV10 is typically 20 to 40% too narrow, by our tests, and can be under half the real one."]}, "run_times": {"this_property": ["r²SCAN single point, 2 runs (10 atoms): 6 s (3×3×3 k-mesh) and 10 s (5×5×5 k-mesh) on 4 vCPUs (Intel Xeon).", "r²SCAN single point with band energies, 3 runs (10 atoms, 4×4×4 k-mesh): from 14 s (bands at 34 k-points) to 22 s (bands at 35 k-points) on 4 vCPUs (Intel Xeon), summing to 53 s.", "r²SCAN+SOC single point with band energies (10 atoms, 4×4×4 k-mesh, with a search for the band edges over many further k-points): 8 s on 16 vCPUs (Intel Xeon).", "Together these used 6.7 vCPU-minutes."]}}